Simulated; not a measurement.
{"formula": "FeCr2O4", "space_group": "Cmcm", "property": "refractive index and optical absorption", "method": {"name": "r²SCAN+U by independent particles, moved to HSE06's gap, without excitons, local fields, phonons or spin–orbit coupling", "program": "dft", "known_error": "We have no test on magnets, and in our tests on 54 other crystals with direct gaps over 1.2 eV, it missed the refractive index measured below the gap by 3% on average."}, "notes": ["In a magnet one shift for all transitions is crude, and those within an ion's own shell, which colour many such crystals, are missing.", "The onsets share the error of HSE06's gap. In our tests on 44 magnetic insulators of 3d metals, HSE06 missed the measured gap, mostly an edge of absorption, by 0.7 eV on average, and was usually too wide.", "The remaining notes are on the crystal's structure and ground state.", "A real form can lie above another if it is made at high pressure or temperature. DFT can also misrank two forms, as r²SCAN puts rutile above anatase, and hcp Co above bcc.", "In our tests on oxides, the gap in r²SCAN with a U missed measured ones by 0.5 eV on average, and was about as often too wide as too narrow.", "r²SCAN+U can choose the wrong magnetic order, or give one to a crystal that really has none."], "caution": "Some of these results are doubtful; see the notes after them.", "values": {"refractive_index_at_long_wavelengths": 2.3, "electronic_permittivity": 5.27, "refractive_index_at_589_nm": 2.39, "refractive_index_at_589_nm_by_polarisation": {"along a": 2.39, "along b": 2.43, "along c": 2.35}, "birefringence_at_long_wavelengths": 0.062, "birefringence_at_589_nm": 0.077, "abbe_number": null, "onset_of_direct_absorption_at_1_per_μm_eV": 3.04, "onset_above_band_gap_eV": 0.63, "onset_of_direct_absorption_at_10_per_μm_eV": 3.92, "direct_absorption_at_589_nm_per_μm": 0, "efficiency_of_an_ideal_solar_cell_0.5_μm_thick_by_direct_absorption_percent": 3.1}, "measured": ["Measured on FeCr2O4 (chromite, Fd-3m): refractive index 2.11 (visible, relative to air).", "Measured on FeCr2O4 (chromite, Fd-3m): refractive index 2.07 (at 589 nm).", "Measured on FeCr2O4 (chromite, Fd-3m): refractive index 2.16 (at 589 nm).", "Measured on FeCr2O4 (chromite, Fd-3m): refractive index 2.16 (at 589 nm, cubic).", "Measured on FeCr2O4 (chromite, Fd-3m): refractive index 2.12 (at 589 nm, synthetic end member)."], "structure": {"cell": {"a": 2.906, "b": 9.5, "c": 9.72}, "sites": [["Fe", "4c", 0, 0.1163, 0.25], ["Cr", "8f", 0, 0.3684, 0.0714], ["O", "4a", 0, 0, 0], ["O", "4c", 0, 0.4619, 0.25], ["O", "8f", 0, 0.2682, 0.6113]], "relaxed_in": "r²SCAN+U (U = 2.5 eV on Fe and 1 eV on Cr)", "starting_structure": "a calculated one from the Materials Project"}, "ground_state": {"method": "r²SCAN+U", "program": "dft", "energy_above_hull_meV_per_atom": 117, "magnetic_order": "antiferromagnetic"}, "notes_on_the_results": {"notes": ["Every transition is moved up by 0.82 eV, which makes the least direct gap 3.00 eV, as in HSE06. The band gap in HSE06 is 2.41 eV, and without phonons nothing is absorbed between the two.", "The transition across r²SCAN+U's least direct gap is weak: its Kane energy 2|p|²/m is 0.03 eV, as a mean over polarisations (0.06 along a, 0.03 along b and 0.00 along c). That is summed over the 2 transitions within about 0.03 eV of the lowest. No transition at that point up to 3.0 eV higher has a mean Kane energy of 1 eV.", "Some polarisation reaches 1 per μm at 3.03 eV, and at 3.15 eV all of them do, a spread of 0.12 eV. By axis, it is first reached at 3.03 eV along a, 3.03 eV along b and 3.15 eV along c.", "Up to 10 eV, the mean ε₂, smoothed, has peaks of 5.0 at 5.5 eV and 6.5 at 7.3 eV.", "The mean index rises by 0.0843 from 656 to 486 nm, for an Abbe number of 16.5, which doesn't count, since with phonons the crystal would absorb some of that light across its indirect gap.", "Sunlight (AM1.5G) offers 7.4 mA/cm² above the band gap of 2.41 eV, of which a film 500 nm thick on a mirror, with no reflection at its front, absorbs 1.6 by direct transitions. With only the radiative loss of a perfect absorber with that gap, a film's efficiency would be 3.1%. With so indirect a gap a real film also absorbs with a phonon's help, as silicon does, and could be far more efficient.", "The remaining notes are on the crystal's structure and ground state.", "The crystal lies 117 meV per atom above another structure of this formula, in space group I4_1/amd."]}, "run_times": {"this_property": ["HSE06 single point with band energies (28 atoms, 32 k-points, bands at 3 k-points, spin-polarised): 1.7 min on 16 vCPUs (AMD EPYC).", "r²SCAN+U single point with independent-particle optics, 2 runs (28 atoms, 144 k-points, spin-polarised): 45 s (1 k-point for the optics, 97 empty bands) and 19 min (127 empty bands) on 16 vCPUs (AMD EPYC).", "Together these used 5.6 vCPU-hours."]}}